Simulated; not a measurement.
{"material": "amorphous SiO₂/largely crystalline HfO₂ with an oxide layer of Ho, at 10.9×10¹⁴ cations/cm²", "family": "thinner and thicker dipole layers between amorphous silica and largely crystalline hafnia", "design": {"dopant": "Ho", "codopant": null, "share": 50, "cations": 12}, "added_cations_1e14_per_cm2": {"Ho": 10.88}, "method": "Learned potentials made this structure. NEP89 quenched the two films, and PET-MAD relaxed them, and then, with every mass set to 25 u, melted the middle of the stack at 5000 K, held it at 3200 K for 4.5 ps, cooled it to 1400 K in 9 ps and then to 100 K, and relaxed it. r²SCAN in our DFT code at 500 eV (PAW, Γ point, dipole correction) then relaxed it for up to 12 steps, towards 0.12 eV/Å. Atoms tagged 0 stayed where the potentials put them, and those tagged 2 moved as one body. The undoped stacks' and crystalline oxides' values were calculated beforehand in our DFT code, with the same PAW files. A threshold shift is the vacuum step of a blank, which is the same stack with a layer of HfO₂, less this stack's. The learned potential is poor for open 4f shells, so it melted Y in place of Ho, and only the DFT relaxation tells the two apart. There Ho is trivalent, with its 4f electrons held in the core, so their levels are left out of the gap. The blank's layer has as many cations as this one. What HSE06 adds to the blank is taken from a blank with eight. No cell was tested for whether bonds still join the silica to the hafnia.", "check_against_measurements": "At this dose the method failed its check. With La, Al and Y, mean shifts from the blank were 0.37 V off, where predicting no shift gives 0.29, though the three came out in the measured order. From the stack with no layer, which wasn't the check's zero, they were 0.20 V off. The measured values were interpolated or scaled from other doses, and the other elements and quantities are unchecked at this one. No measured shift was compared for Ho.", "limits": "There is no silicon channel, gate metal or fixed charge, and the layer was put at the interface by hand. The potentials have no explicit long-range electrostatics. PET-MAD's energies favour large dipoles more than r²SCAN's do, so it probably exaggerates differences between layers. The slab's free faces can set its gap. The melt's height is fixed by an assumed volume for each oxide, which the added thickness mostly repeats.", "note": "This is one small glass. Its step scatters from glass to glass by 0.6 to 1.2 V, depending on the layer, so only the mean of many is a prediction. A state's shares are as our DFT code divides it among the atoms, and another division would give other shares.", "caution": "Some of these results are doubtful; see the notes after them.", "zero_of_the_shifts": "The blank only adds HfO₂ to HfO₂, which should shift nothing, yet its vacuum step lies 0.41 ± 0.05 V from that of the stack with no layer, for an unknown cause. So the zero of these shifts is unsure by about that much, and those from the blank were mostly more negative than the measured ones.", "threshold_shift_of_all_cells_V": {"mean": -0.715, "standard_error": 0.075, "cells": 128, "mean_from_the_stack_with_no_layer": -0.305}, "r2SCAN": {"vacuum_step_hafnia_less_silica_eV": -0.634, "slab_gap_eV": 4.119, "highest_filled_state_shares": {"Si": 0.01, "O": 0.95, "Hf": 0.0, "Ho": 0.04}, "lowest_empty_state_shares": {"Si": 0.13, "O": 0.64, "Hf": 0.01, "Ho": 0.22}, "threshold_shift_V": -1.36, "largest_force_left_eV_per_angstrom": 0.108, "dopants": {"Ho": {"effective_coordination_number": 4.92, "oxygen_bond_angstrom": 2.239, "share_of_its_oxygens_on_Si": 0.46, "share_of_its_oxygens_on_Hf": 0.37}}, "Si_O_Si_bridges": 41, "oxygens_on_one_Si": 14, "O_O_bonds": 0}, "structure_from_the_learned_potentials": {"cell_angstrom": [10.5, 10.5, 31.0], "elements": "Si Si Si O O Si O Si O O O O O Si O Si O Si O O O Si O O Si O O O O O Si Si Si O Si Si O Si O O O O Si O Si O O O O O Si Si O O O Si Si O O O Si O O Si O O O O O O O O O O Hf O Hf Hf Hf O O Hf O O O O O O Hf Hf O Hf Hf O O Hf Hf O O Hf Hf Hf O O O Hf O Hf O Hf Hf O O O O O Hf O O Hf O O O O O O O O O O Hf O O O O O Hf O O Hf O O O Hf Ho Ho Ho O Ho O O O O O O O O Ho O Ho O Ho O Ho O Ho Ho O O O O Ho O Ho", "tags": "011111111000010101011101111100100011001111100111110000000001000010010111211122221121122112212122121221212111221211121122111121211211222121222221111111111111111111111111111111", "positions_angstrom": [[6.223, 4.49, 6.784], [5.852, 4.402, 9.826], [9.931, 9.205, 18.074], [0.62, 1.251, 13.092], [9.955, 8.876, 11.269], [1.095, 5.73, 11.123], [0.86, 5.052, 9.636], [8.262, 3.079, 11.045], [1.429, 2.176, 17.224], [4.187, 0.811, 6.133], [7.568, 8.087, 6.235], [6.368, 3.982, 8.312], [7.666, 4.291, 6.036], [5.427, 8.074, 12.987], [9.73, 7.758, 7.716], [2.029, 0.828, 12.456], [4.166, 2.169, 8.328], [7.254, 9.761, 14.892], [9.373, 4.705, 7.97], [7.035, 0.916, 15.071], [1.859, 10.103, 11.34], [2.746, 9.185, 14.31], [4.89, 8.663, 6.588], [8.462, 3.116, 12.644], [8.46, 8.932, 10.673], [5.494, 5.964, 10.001], [7.726, 7.45, 10.846], [7.363, 9.999, 11.198], [3.679, 10.112, 8.427], [10.27, 10.38, 7.444], [6.608, 0.549, 10.203], [9.988, 9.17, 8.458], [6.169, 7.696, 7.044], [6.127, 0.39, 8.609], [6.155, 7.398, 10.193], [3.501, 3.638, 11.728], [9.416, 6.224, 5.687], [9.2, 7.764, 6.182], [5.019, 0.776, 10.67], [2.36, 4.836, 11.704], [2.741, 9.278, 15.935], [10.223, 5.745, 11.984], [1.063, 8.829, 10.73], [8.571, 9.499, 9.135], [10.389, 3.931, 8.983], [5.296, 8.205, 11.322], [7.481, 1.856, 10.398], [7.218, 4.342, 10.796], [1.594, 7.314, 10.974], [3.059, 0.213, 13.638], [9.216, 4.729, 6.34], [3.746, 9.859, 6.807], [6.428, 7.874, 8.668], [5.076, 3.48, 6.178], [2.205, 9.547, 6.266], [0.645, 10.102, 6.111], [0.906, 2.618, 6.441], [0.977, 9.071, 9.078], [0.717, 1.18, 5.639], [4.543, 3.666, 10.422], [3.995, 2.358, 6.707], [5.842, 6.102, 6.746], [2.51, 2.918, 6.315], [4.596, 0.791, 9.09], [2.772, 2.15, 11.797], [0.59, 2.769, 8.061], [10.373, 3.712, 5.764], [3.958, 8.127, 13.749], [10.183, 8.895, 5.416], [6.058, 6.618, 13.314], [6.736, 9.077, 16.286], [4.448, 3.881, 12.993], [9.783, 4.675, 23.762], [4.556, 3.333, 21.787], [8.062, 4.439, 19.408], [2.848, 6.179, 19.828], [1.034, 0.54, 24.055], [6.283, 8.448, 25.152], [2.779, 3.202, 25.155], [6.283, 9.922, 23.763], [6.125, 3.664, 19.828], [9.825, 2.296, 21.472], [6.283, 1.95, 23.57], [1.137, 0.809, 21.924], [8.901, 5.93, 14.668], [4.531, 1.905, 25.528], [1.033, 1.91, 25.528], [1.25, 5.165, 17.976], [6.303, 2.253, 21.399], [9.783, 3.204, 25.155], [2.784, 9.925, 23.769], [9.723, 7.213, 21.422], [6.28, 3.201, 25.154], [4.676, 9.862, 18.187], [1.033, 7.158, 25.528], [9.786, 8.453, 25.156], [4.554, 9.974, 20.185], [2.783, 1.952, 23.569], [0.947, 8.53, 21.641], [4.533, 0.538, 24.054], [4.531, 5.787, 24.048], [8.063, 10.068, 20.314], [6.286, 7.199, 23.566], [4.492, 6.029, 21.948], [8.029, 1.906, 25.526], [1.115, 10.044, 20.337], [7.666, 5.742, 17.829], [2.818, 2.226, 21.424], [8.034, 7.156, 25.521], [1.032, 5.792, 24.052], [6.355, 7.382, 21.432], [1.029, 4.352, 25.581], [8.1, 3.324, 21.318], [9.689, 2.876, 15.678], [1.044, 3.337, 21.597], [4.531, 4.347, 25.576], [1.078, 4.792, 19.974], [1.071, 6.028, 21.808], [9.789, 1.955, 23.571], [2.784, 8.451, 25.154], [4.579, 8.514, 21.587], [6.114, 4.212, 15.174], [4.409, 6.615, 16.849], [7.972, 0.824, 21.923], [8.031, 4.348, 25.577], [7.964, 6.103, 21.924], [9.785, 9.925, 23.768], [8.135, 8.592, 21.654], [2.874, 3.618, 19.892], [6.282, 4.672, 23.762], [2.755, 7.428, 21.429], [9.817, 0.796, 20.106], [4.534, 7.154, 25.521], [2.782, 7.202, 23.568], [9.794, 7.204, 23.569], [2.806, 0.819, 19.866], [8.032, 5.787, 24.05], [2.733, 8.821, 19.845], [2.78, 4.675, 23.766], [8.033, 0.537, 24.055], [4.535, 9.595, 25.579], [8.031, 9.597, 25.58], [1.035, 9.601, 25.585], [4.498, 4.796, 20.338], [2.326, 7.061, 17.429], [9.947, 1.85, 17.926], [8.157, 5.614, 12.715], [8.848, 9.636, 14.558], [6.332, 0.6, 17.435], [1.679, 6.295, 15.52], [0.746, 10.194, 18.196], [8.627, 10.232, 18.007], [3.297, 3.818, 15.352], [6.328, 9.263, 13.626], [9.698, 5.839, 19.963], [9.784, 8.698, 19.659], [10.024, 3.374, 19.545], [1.342, 4.044, 16.089], [1.337, 8.686, 13.754], [4.341, 5.627, 14.782], [4.632, 1.532, 16.603], [2.864, 0.538, 17.374], [6.478, 8.785, 19.771], [7.997, 4.428, 16.114], [5.916, 6.26, 19.801], [9.262, 1.468, 14.071], [6.162, 7.417, 17.837], [8.006, 3.016, 17.935], [10.287, 8.064, 17.033], [6.39, 0.839, 19.839], [9.618, 3.223, 10.212], [4.907, 2.473, 14.698], [4.574, 0.81, 21.822], [10.409, 7.584, 14.886]]}, "structure_after_r2SCAN": {"cell_angstrom": [10.5, 10.5, 31.0], "elements": "Si Si Si O O Si O Si O O O O O Si O Si O Si O O O Si O O Si O O O O O Si Si Si O Si Si O Si O O O O Si O Si O O O O O Si Si O O O Si Si O O O Si O O Si O O O O O O O O O O Hf O Hf Hf Hf O O Hf O O O O O O Hf Hf O Hf Hf O O Hf Hf O O Hf Hf Hf O O O Hf O Hf O Hf Hf O O O O O Hf O O Hf O O O O O O O O O O Hf O O O O O Hf O O Hf O O O Hf Ho Ho Ho O Ho O O O O O O O O Ho O Ho O Ho O Ho O Ho Ho O O O O Ho O Ho", "tags": "011111111000010101011101111100100011001111100111110000000001000010010111211122221121122112212122121221212111221211121122111121211211222121222221111111111111111111111111111111", "positions_angstrom": [[6.223, 4.49, 6.784], [5.85, 4.387, 9.808], [10.138, 9.019, 17.602], [0.755, 1.198, 13.001], [9.998, 8.871, 11.248], [1.132, 5.744, 11.114], [0.84, 5.056, 9.644], [8.261, 3.019, 11.006], [1.618, 2.002, 16.839], [4.187, 0.811, 6.133], [7.568, 8.087, 6.235], [6.368, 3.982, 8.312], [7.666, 4.291, 6.036], [5.488, 8.012, 12.85], [9.73, 7.758, 7.716], [2.147, 0.774, 12.357], [4.166, 2.169, 8.328], [7.423, 9.647, 14.616], [9.373, 4.705, 7.97], [7.228, 0.802, 14.834], [1.958, 10.106, 11.208], [2.834, 9.057, 14.092], [4.89, 8.663, 6.588], [8.488, 3.036, 12.593], [8.495, 8.916, 10.673], [5.536, 5.943, 10.007], [7.771, 7.423, 10.816], [7.381, 9.971, 11.187], [3.679, 10.112, 8.427], [10.27, 10.38, 7.444], [6.625, 0.509, 10.186], [9.988, 9.17, 8.458], [6.169, 7.696, 7.044], [6.127, 0.39, 8.609], [6.201, 7.372, 10.166], [3.528, 3.626, 11.63], [9.416, 6.224, 5.687], [9.2, 7.764, 6.182], [5.046, 0.786, 10.67], [2.38, 4.811, 11.67], [2.828, 9.068, 15.707], [10.32, 5.825, 12.068], [1.109, 8.816, 10.715], [8.571, 9.499, 9.135], [10.389, 3.931, 8.983], [5.307, 8.211, 11.215], [7.551, 1.788, 10.315], [7.193, 4.258, 10.787], [1.657, 7.296, 10.894], [3.178, 0.107, 13.497], [9.216, 4.729, 6.34], [3.746, 9.859, 6.807], [6.428, 7.874, 8.668], [5.076, 3.48, 6.178], [2.205, 9.547, 6.266], [0.645, 10.102, 6.111], [0.906, 2.618, 6.441], [0.977, 9.071, 9.078], [0.717, 1.18, 5.639], [4.496, 3.671, 10.288], [3.995, 2.358, 6.707], [5.842, 6.102, 6.746], [2.51, 2.918, 6.315], [4.596, 0.791, 9.09], [2.853, 2.127, 11.727], [0.59, 2.769, 8.061], [10.373, 3.712, 5.764], [4.023, 7.987, 13.571], [10.183, 8.895, 5.416], [6.157, 6.566, 13.135], [6.949, 8.936, 15.997], [4.565, 3.888, 12.804], [9.99, 4.486, 23.279], [4.753, 3.147, 21.317], [8.324, 4.233, 19.051], [3.025, 5.99, 19.352], [1.241, 0.351, 23.572], [6.49, 8.259, 24.669], [2.986, 3.012, 24.671], [6.49, 9.733, 23.28], [6.368, 3.541, 19.438], [10.071, 2.089, 21.016], [6.49, 1.76, 23.086], [1.351, 0.623, 21.442], [8.983, 5.757, 14.52], [4.738, 1.716, 25.044], [1.24, 1.721, 25.044], [1.42, 5.024, 17.539], [6.515, 2.08, 20.948], [9.99, 3.014, 24.671], [2.991, 9.736, 23.285], [9.933, 7.035, 20.947], [6.487, 3.011, 24.671], [4.879, 9.704, 17.751], [1.24, 6.969, 25.045], [9.993, 8.264, 24.673], [4.758, 9.785, 19.735], [2.99, 1.763, 23.086], [1.151, 8.345, 21.168], [4.74, 0.349, 23.571], [4.738, 5.597, 23.564], [8.278, 9.878, 19.854], [6.493, 7.009, 23.082], [4.674, 5.836, 21.474], [8.236, 1.716, 25.042], [1.322, 9.846, 19.864], [7.832, 5.534, 17.501], [3.035, 2.04, 20.952], [8.241, 6.966, 25.038], [1.239, 5.602, 23.568], [6.549, 7.203, 20.956], [1.236, 4.163, 25.098], [8.34, 3.116, 20.9], [9.852, 2.71, 15.42], [1.274, 3.158, 21.156], [4.738, 4.157, 25.092], [1.301, 4.602, 19.537], [1.287, 5.844, 21.341], [9.996, 1.765, 23.087], [2.991, 8.261, 24.671], [4.774, 8.334, 21.13], [6.267, 4.133, 14.865], [4.562, 6.48, 16.51], [8.178, 0.627, 21.45], [8.238, 4.158, 25.093], [8.145, 5.898, 21.395], [9.992, 9.736, 23.284], [8.352, 8.402, 21.188], [3.082, 3.416, 19.409], [6.489, 4.483, 23.279], [2.963, 7.237, 20.957], [10.034, 0.594, 19.651], [4.741, 6.964, 25.038], [2.989, 7.013, 23.084], [10.001, 7.015, 23.085], [3.01, 0.62, 19.391], [8.239, 5.598, 23.566], [2.934, 8.611, 19.356], [2.987, 4.485, 23.282], [8.24, 0.347, 23.571], [4.742, 9.406, 25.096], [8.239, 9.408, 25.097], [1.242, 9.411, 25.101], [4.692, 4.611, 19.861], [2.522, 6.924, 17.084], [10.134, 1.644, 17.522], [8.146, 5.536, 12.651], [8.969, 9.513, 14.161], [6.531, 0.462, 17.089], [1.954, 6.112, 15.102], [0.952, 10.004, 17.742], [8.858, 10.07, 17.548], [3.469, 3.66, 15.115], [6.356, 9.219, 13.45], [9.933, 5.639, 19.519], [9.99, 8.496, 19.182], [10.262, 3.169, 19.108], [1.489, 3.848, 15.746], [1.444, 8.609, 13.456], [4.386, 5.511, 14.52], [4.83, 1.439, 16.31], [3.067, 0.395, 17.01], [6.69, 8.614, 19.314], [8.127, 4.201, 15.844], [5.982, 6.157, 19.324], [9.359, 1.346, 13.859], [6.353, 7.24, 17.435], [8.183, 2.779, 17.6], [10.504, 7.865, 16.574], [6.596, 0.67, 19.39], [9.627, 3.236, 10.213], [5.079, 2.412, 14.454], [4.777, 0.63, 21.349], [10.66, 7.245, 14.49]]}, "notes_on_the_results": {"known_limit": "Where our DFT code holds a lanthanide's 4f shell in the core, it uses pslibrary's PAW files with an added f projector. That projector was set by agreement with VASP, so a repeat in VASP isn't wholly independent. "}, "run_times": ["melt and quench of 2 cells with the learned potential PET-MAD, 64 runs (174 atoms): 2,765 to 5,926 s each on 4 vCPUs (AMD EPYC, Intel Xeon).", "r²SCAN relaxation in our DFT code, 128 runs (174 atoms): 174 to 1,104 s each on 16 vCPUs (AMD EPYC, Intel Xeon).", "HSE06 single point in our DFT code, 4 runs (174 atoms): 585 to 1,023 s each on 16 vCPUs (AMD EPYC, Intel Xeon)."]}